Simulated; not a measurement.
{"formula": "Cu4AgZn5", "space_group": "P4/mmm", "property": "orbital make-up of the electronic states", "method": {"name": "r²SCAN, with Löwdin's projections of the states", "program": "our DFT code", "known_error": "In our tests on 61 crystals, our DFT code and VASP agreed within 0.05 eV on a centre and 1 point on a share nine times in ten, but another choice of orbitals often changes a share by 10 to 60% of itself, and typically moves a centre by 0.1 eV, or by 0.3 for an early metal's d and 0.7 for a metal's p."}, "notes": ["Our DFT code projects the states on free atoms' orbitals, made orthogonal by Löwdin's method, and our own script averages over energy, so counts and shares are approximate.", "A shell's centre is the mean energy of the middle 80% of its filled states, over all its element's atoms, and its marks are the means around their 10% and 90% points. Its count includes its share of the bonds, so a formally empty shell has one too.", "In our tests against measurement (in arXiv:1505.05245 and arXiv:2007.11150), r²SCAN put the d states of Zn and Cd 1.6 to 3.2 eV too high.", "Energies are from the Fermi level, and states are counted down to −12 eV, or −17 for Zn 3d. A shell may have gaps between its marks, so its centre is a mean and needn't be a level. Weight in a distant band can pull a mark far out, and the centre too.", "Densities of states are of both spins, and are converged to about 5%, except beside narrow peaks and in dips. Those at the Fermi level are averaged over about 0.1 eV, so beside a steep edge they take in its tail."], "caution": "Some of these results are doubtful; see the notes after them.", "values": {"filled_shells": {"Cu 3d": {"electrons_per_atom": 9.8, "centre_eV": -3.42, "lower_mark_eV": -4.6, "upper_mark_eV": -2.6}, "Ag 4d": {"electrons_per_atom": 9.9, "centre_eV": -5.38, "lower_mark_eV": -6.9, "upper_mark_eV": -4.3}, "Zn 3d": {"electrons_per_atom": 10.0, "centre_eV": -7.76, "lower_mark_eV": -8.2, "upper_mark_eV": -7.1}}, "states_at_the_fermi_level_per_eV_per_atom": 0.25, "mean_states_per_eV_per_atom_in_ranges_from_the_fermi_level": {"−1.5 to 0 eV": 0.29, "−0.3 to 0 eV": 0.24, "0 to 0.3 eV": 0.22, "0 to 1.5 eV": 0.19}, "shares_at_the_fermi_level_percent": {"Cu 3d": 11, "Ag 4d": 2, "Zn 3d": 1, "the rest": 86}, "states_at_the_fermi_level_per_eV_per_atom_of_its_element": {"Cu 3d": 0.069, "Ag 4d": 0.037, "Zn 3d": 0.006}}, "structure": {"cell": {"a": 2.934, "c": 15.166}, "sites": [["Cu", "2g", 0, 0, 0.214], ["Cu", "2g", 0, 0, 0.4045], ["Ag", "1a", 0, 0, 0], ["Zn", "1d", 0.5, 0.5, 0.5], ["Zn", "2h", 0.5, 0.5, 0.1191], ["Zn", "2h", 0.5, 0.5, 0.3088]], "relaxed_in": "r²SCAN", "starting_structure": "a calculated one from the Alexandria database"}, "ground_state": {"method": "r²SCAN", "program": "our DFT code", "energy_above_hull_meV_per_atom": 14, "magnetic_order": "none"}, "notes_on_the_results": {"notes": ["Within 1.5 eV of the Fermi level the density of states, per eV and atom and averaged over about 0.1 eV, is highest (0.35) at the lower end of that range. Within 1.5 eV of the Fermi level it is lowest (0.15) at the upper end of that range.", "The rest of the states lies in shells that aren't named, such as most elements' outer s, or in no orbital, as between the atoms. At the Fermi level it is so large that the named shells are a poor description. Most metals' empty p shells aren't projected on, so their neighbours' counts and shares take in part of that weight."]}, "run_times": {"this_property": ["Our DFT code, r²SCAN single point with density of states (10 atoms, 432 k-points, 2,420-point k-mesh for the density of states): 21 s on 16 vCPUs (AMD EPYC)."]}}